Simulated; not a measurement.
{"formula": "BaMg5", "space_group": "P6/mmm", "property": "orbital make-up of the electronic states", "method": {"name": "r²SCAN, with Löwdin's projections of the states", "program": "our DFT code", "known_error": "In our tests on 61 crystals, our DFT code and VASP agreed within 0.05 eV on a centre and 1 point on a share nine times in ten, but another choice of orbitals often changes a share by 10 to 60% of itself, and typically moves a centre by 0.1 eV, or by 0.3 for an early metal's d and 0.7 for a metal's p."}, "notes": ["Our DFT code projects the states on free atoms' orbitals, made orthogonal by Löwdin's method, and our own script averages over energy, so counts and shares are approximate.", "A shell's centre is the mean energy of the middle 80% of its filled states, over all its element's atoms, and its marks are the means around their 10% and 90% points. Its count includes its share of the bonds, so a formally empty shell has one too.", "Energies are from the Fermi level, and states are counted down to −17 eV. A shell may have gaps between its marks, so its centre is a mean and needn't be a level. Weight in a distant band can pull a mark far out, and the centre too.", "Densities of states are of both spins, and are converged to about 5%, except beside narrow peaks and in dips. Those at the Fermi level are averaged over about 0.1 eV, so beside a steep edge they take in its tail.", "The empty d shell of Ba is projected on for the shares, and not for the counts.", "The d shell of Ba is wide enough to take in part of the neighbours' states, so its weight at the Fermi level can be too high.", "These states are calculated without spin–orbit coupling, which would split Ba 5p."], "caution": "Some of these results are doubtful; see the notes after them.", "values": {"filled_shells": {"Ba 5p": {"electrons_per_atom": 6.0, "centre_eV": -13.95, "lower_mark_eV": -14.0, "upper_mark_eV": -13.9}}, "states_at_the_fermi_level_per_eV_per_atom": 0.56, "mean_states_per_eV_per_atom_in_ranges_from_the_fermi_level": {"−1.5 to 0 eV": 0.53, "−0.3 to 0 eV": 0.68, "0 to 0.3 eV": 0.51, "0 to 1.5 eV": 0.49}, "shares_at_the_fermi_level_percent": {"Ba 5d": 36, "the rest": 64}, "states_at_the_fermi_level_per_eV_per_atom_of_its_element": {"Ba 5d": 1.22}}, "structure": {"cell": {"a": 6.32, "c": 5.068}, "sites": [["Ba", "1a", 0, 0, 0], ["Mg", "2c", "1/3", "2/3", 0], ["Mg", "3g", 0.5, 0, 0.5]], "relaxed_in": "r²SCAN", "starting_structure": "a calculated one from the Open Quantum Materials Database"}, "ground_state": {"method": "r²SCAN", "program": "our DFT code", "energy_above_hull_meV_per_atom": 7, "magnetic_order": "none"}, "notes_on_the_results": {"notes": ["Within 1.5 eV of the Fermi level the density of states, per eV and atom and averaged over about 0.1 eV, is highest (0.71) at −0.30 eV. It stays above half of that from −1.98 to +0.62 eV, which reaches beyond those 1.5 eV. Within 1.5 eV of the Fermi level it is lowest (0.29) at +0.75 eV.", "The rest of the states lies in shells that aren't named, such as most elements' outer s, or in no orbital, as between the atoms. At the Fermi level it is so large that the named shells are a poor description. Most metals' empty p shells aren't projected on, so their neighbours' counts and shares take in part of that weight.", "The remaining notes are on the crystal's structure and ground state.", "Learned potentials relaxed some other structures of this formula and put them higher, and DFT didn't calculate them, so one may still be lower."]}, "run_times": {"this_property": ["Our DFT code, r²SCAN single point with density of states, 2 runs (6 atoms, 7×7×7 k-mesh, 1,872-point k-mesh for the density of states): 18 to 20 s each on 4 vCPUs (AMD EPYC).", "Of these, the runs added for the analysis of the shells (methods run: r²SCAN) used 72 vCPU-seconds.", "Of these, the runs added for the analysis of the Fermi level (methods run: r²SCAN) used 80 vCPU-seconds.", "A calculation may also rest on runs that weren't added for it."]}}